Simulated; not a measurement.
{"formula": "La3Te4", "space_group": "I-43d", "property": "relaxed structure and ground state", "method": {"name": "r²SCAN", "program": "dft", "spin_orbit_shift_from": {"band gap": "r²SCAN+SOC", "formation energy": "r²SCAN+SOC"}, "in_general": "The crystal is relaxed with density functional theory in a plane-wave PAW code, using r²SCAN, a meta-GGA functional, with spin. DFT starts from a learned potential's guess (PET-MAD or PET-OMat) where that lies near the starting structure, and from the starting structure too where the guess goes far. A few collinear magnetic orders are tried wherever a moment survives, and the relaxation keeps the starting symmetry unless such an order lowers it. All this is at 0 K, for perfectly ordered crystals, without zero-point energy, spin–orbit coupling, a Hubbard U or long-range dispersion forces."}, "values": {"volume_Å3_per_atom": 32.76, "density_g_per_cm3": 6.71, "formation_energy_eV_per_atom": -1.856, "cohesive_energy_eV_per_atom": 4.84, "band_gap_eV": 0.0, "formation_energy_with_spin_orbit_eV_per_atom": -1.849, "band_gap_with_spin_orbit_eV": 0.0, "magnetic_order": "none"}, "structure": {"cell": {"a": 9.716}, "sites": [["La", "12a", 0.375, 0, 0.25], ["Te", "16c", 0.0749, 0.0749, 0.0749]], "relaxed_in": "r²SCAN", "starting_structure": "a measured one from the Crystallography Open Database", "before_relaxation": {"space_group": "I-43d", "cell": {"a": 9.619}, "sites": [["La", "12a", 0.375, 0, 0.25], ["Te", "16c", 0.083, 0.083, 0.083]]}}, "measured": ["Measured at an unlisted temperature: a = 9.619 Å (Inorganic Materials (USSR) 1, 943, 1965; COD 1537887). The relaxed volume is 3.1% larger. In the measured cell, the relaxed fractional coordinates put every atom within 0.14 Å of its measured place."], "notes_on_the_results": {"notes": ["Relaxed La₃Te₄: space group I-43d, 14 atoms in the primitive cell, 32.76 Å³ per atom, 6.71 g/cm³", "Neighbours: La has 8 Te (4 at 3.28 and 4 at 3.45 Å). Te has 6 La (3 at 3.28 and 3 at 3.45 Å).", "DFT ends in this structure both from the starting structure and from a learned potential's guess.", "Formation energy: −1.856 eV per atom, from double hcp La (space group P6_3/mmc) and trigonal Te (space group P3_121).", "Magnetism: no moments. No lower state came from starting with parallel or opposed spins.", "Band gap (r²SCAN): none, so it is a metal. The density of states at the Fermi level, averaged over about 0.1 eV, is 0.93 per eV per atom.", "In r²SCAN it is a metal with spin–orbit coupling and without it. The coupling lowers the density of states at the Fermi level by 0.01 per eV per atom, to 0.92.", "In r²SCAN the coupling raises the formation energy by 0.007 eV per atom, to −1.849."]}, "run_times": {"this_calculation": ["r²SCAN single point, 9 runs (14 atoms): from 17 s (128 k-points, light settings) to 2.4 min (5×5×5 k-mesh, spin-polarised, light settings) on 4 vCPUs, summing to 8.0 min.", "r²SCAN single point, 4 runs (spin-polarised, light settings): from 41 s (14 atoms, 5×5×5 k-mesh) to 3.0 min (28 atoms, 64 k-points) on 16 vCPUs (AMD EPYC), summing to 7.6 min.", "r²SCAN relaxation (14 atoms, 5×5×5 k-mesh, 4 steps): 26 s on 16 vCPUs (AMD EPYC).", "r²SCAN relaxation (14 atoms, 32 k-points, 4 steps): 1.7 min on 4 vCPUs (Intel Xeon).", "r²SCAN single point with band energies, 2 runs (14 atoms, 5×5×5 k-mesh, bands at 29 k-points): 16 to 41 s each on 16 vCPUs.", "r²SCAN single point with density of states (14 atoms, 4×4×4 k-mesh, 8×8×8 k-mesh for the density of states): 34 s on 4 vCPUs (AMD EPYC).", "r²SCAN+SOC single point with density of states (14 atoms, 4×4×4 k-mesh, 8×8×8 k-mesh for the density of states): 2.7 min on 16 vCPUs (AMD EPYC).", "Together these used 3.8 vCPU-hours."]}}